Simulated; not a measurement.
{"material": "CoAl(110) on YF₃(111) (β-YF₃ structure)", "family": "metal films on oxides and halides", "design": {"metal": "CoAl(110)", "substrate": "YF3(111)"}, "interface": "CoAl(110) on YF₃(111) (β-YF₃ structure)", "metal_structure": "caesium chloride", "model": "A clean film on a clean face, at 0 K. It is strained to a common cell with at least six of its atoms to a layer, and never to a smaller one or a multiple of that, even where the two lattices match, so it usually meets the face at many different sites. The work of adhesion is the work to part them, or twice the metal's surface energy if that is less. The contact angle follows from it by the Young–Dupré equation.", "method": "r²SCAN+rVV10 with PAW at 450 eV, in the DFT code. The learned potential PET-MAD searched for the face's reconstruction and the film's placing, and DFT relaxed the lowest that it found, with the ceramic's lower half held and the film's outer layers rigid. There is no dipole correction. Each material's crystal and surface energy, and an insulator's band edges, were calculated once beforehand, and aren't among this design's timed runs.", "check_against_measurements": {"summary": "The work of adhesion was compared with published wetting, mostly read at second hand (Harding 1970, Ogino 1973, Li 1992, Gladkikh 2015, and others). Nearly all is of liquid drops, whose works were divided by 0.78, the median ratio of the liquids' measured tensions to the calculated surface energies. On 46 pairs, changes were 0.73 J/m² off, against 0.84 for predicting none, but changes of substrate alone were no better than predicting none, and Fe, Co and Ni on silica came out about 1 J/m² too low. So the least change is supported only for a change of metal. A single contact angle, fitted to all pairs, does better, at 0.60. Pairs that reacted in the laboratory were left out, though some are allowed here, such as Ti on MgO. The angle was not scored, and the height and the barrier are unchecked. Three pairs that were found later, on Y₂O₃ and BaTiO₃, were missed by 0.4 to 0.6 J/m², and leave those figures nearly as they are. Only 16 of the listed crystals were compared, so the rest are unchecked, as are films of Sb, Bi and compounds.", "properties": {"work of adhesion": {"bar": "missed, with an error in a change of 0.73 J/m² where at most 0.45 was allowed, and 73% of signs right where 80% were needed", "least_change_taken_as_resolved": "0.8 J/m²"}}, "failed": {"a work of adhesion's change between two substrates": "an error in a change of 0.68 J/m², against a bar of 0.45 and 0.60 for predicting no change"}}, "known_limit": "The work to part is the strained film's, while the metal's surface energy is the unstrained one. The contact angle, the cap on the work of adhesion and any interface energy therefore mix the two, and may be biased where the strain changes the film's area by over 5%, as it does in this cell. The size of that bias wasn't calculated.", "warnings": ["The film is perfectly ordered, and none of its elements is let gather at a face. Its contact angle is only formal."], "work_of_adhesion_J_per_m2": 0.68, "work_to_part_J_per_m2": 0.68, "work_to_part_before_sides_relax_J_per_m2": 1.21, "work_to_part_by_PET_MAD_J_per_m2": 0.54, "given_back_as_sides_relax_J_per_m2": {"film": 0.09, "ceramic": 0.44}, "contact_angle_degrees": 138, "metal_surface_energy_J_per_m2": 2.67, "ceramic_surface_energy_mean_of_both_faces_J_per_m2": 0.97, "first_layer_above_highest_ceramic_atom_angstrom": 1.93, "first_layer_to_nearest_ceramic_atom": {"Al–F": {"least_angstrom": 1.84, "mean_angstrom": 2.66, "film_atoms": 10, "film_atoms_near_the_least": 4, "near_means_within_angstrom": 0.35}, "Al–Y": {"least_angstrom": 3.08, "mean_angstrom": 3.53, "film_atoms": 10, "film_atoms_near_the_least": 3, "near_means_within_angstrom": 0.35}, "Co–F": {"least_angstrom": 1.98, "mean_angstrom": 2.76, "film_atoms": 10, "film_atoms_near_the_least": 4, "near_means_within_angstrom": 0.35}, "Co–Y": {"least_angstrom": 2.93, "mean_angstrom": 3.58, "film_atoms": 10, "film_atoms_near_the_least": 2, "near_means_within_angstrom": 0.35}}, "in_the_top_angstrom_of_a_cell_of_the_bare_face": "4 F", "area_angstrom2": 119.0, "film_principal_strains": [0.0553, 0.0046], "angle_as_laid_between_film_shortest_in_plane_bond_and_face_shortest_repeat_degrees": 37.2, "k_mesh": [3, 2, 1], "electron_barrier_with_HSE06_edges_eV": 3.77, "ceramic_HSE06_gap_on_its_mesh_eV": 10.32, "barrier_range_over_the_middle_atoms_eV": 0.92, "barrier_definition": "The bulk's HSE06 conduction edge, lined up on the electrostatic potential at the slab's middle atoms, less the slab's r²SCAN+rVV10 Fermi level. The range is the span of those atoms' line-ups. That span is between single sites of a thin, relaxed slab, and isn't the mean's error. In 173 test designs the innermost atoms alone moved the mean by at most about 0.25 eV.", "bulk_HSE06_and_r2SCAN_edges_seconds_on_16_CPUs": 31, "crystals": ["YF₃ is indexed in Pnma, with a = 6.364 Å, b = 6.838 Å, c = 4.347 Å, as DFT relaxed it. It started from the Crystallography Open Database's entry 4124705, which PET-MAD relaxed first.", "CoAl is indexed in Pm-3m, with a = 2.818 Å, as DFT relaxed it. It started from the Materials Project's entry mp-284, which PET-MAD relaxed first."], "structure_relaxed_by_PET_MAD": {"cell_angstrom": [[2.452, 7.723, 0.0], [-12.963, 7.723, 0.0], [0.0, 0.0, 28.066]], "elements": ["F", "F", "F", "F", "F", "F", "F", "F", "Y", "Y", "F", "F", "F", "F", "Y", "Y", "Y", "Y", "F", "F", "F", "F", "Y", "Y", "F", "F", "F", "F", "F", "F", "F", "F", "F", "F", "F", "F", "F", "F", "F", "F", "Y", "Y", "F", "F", "F", "F", "Y", "Y", "Y", "Y", "F", "F", "F", "F", "Y", "Y", "F", "F", "F", "F", "F", "F", "F", "F", "F", "F", "F", "F", "F", "F", "F", "F", "Y", "Y", "F", "F", "F", "F", "Y", "Y", "Y", "Y", "F", "F", "F", "F", "Y", "Y", "F", "F", "F", "F", "F", "F", "F", "F", "Al", "Al", "Al", "Al", "Al", "Al", "Al", "Al", "Al", "Al", "Co", "Co", "Co", "Co", "Co", "Co", "Co", "Co", "Co", "Co", "Al", "Al", "Al", "Al", "Al", "Al", "Al", "Al", "Al", "Al", "Co", "Co", "Co", "Co", "Co", "Co", "Co", "Co", "Co", "Co", "Al", "Al", "Al", "Al", "Al", "Al", "Al", "Al", "Al", "Al", "Co", "Co", "Co", "Co", "Co", "Co", "Co", "Co", "Co", "Co", "Al", "Al", "Al", "Al", "Al", "Al", "Al", "Al", "Al", "Al", "Co", "Co", "Co", "Co", "Co", "Co", "Co", "Co", "Co", "Co"], "positions_angstrom": [[-0.987, 6.795, 5.5], [-8.694, 6.795, 5.5], [-4.202, 9.052, 5.818], [-11.909, 9.052, 5.818], [-0.97, 3.662, 6.091], [-6.226, 11.386, 6.091], [-3.184, 5.338, 6.112], [-8.44, 13.062, 6.112], [-2.946, 7.451, 6.529], [-10.653, 7.451, 6.529], [-5.092, 3.462, 6.693], [-10.348, 11.185, 6.693], [-1.115, 8.984, 6.56], [-8.822, 8.984, 6.56], [0.453, 7.324, 7.004], [-7.254, 7.324, 7.004], [-2.931, 3.373, 7.166], [-8.186, 11.096, 7.166], [-1.232, 1.601, 7.388], [-6.487, 9.324, 7.388], [-5.026, 6.955, 7.369], [-10.282, 14.678, 7.369], [0.62, 2.959, 7.475], [-4.636, 10.682, 7.475], [0.86, 5.274, 7.773], [-6.847, 5.274, 7.773], [-1.487, 6.739, 8.098], [-9.194, 6.739, 8.098], [-3.244, 8.944, 8.188], [-10.951, 8.944, 8.188], [-1.248, 3.982, 8.595], [-6.503, 11.705, 8.595], [-3.598, 4.926, 8.676], [-8.853, 12.649, 8.676], [0.817, 7.484, 9.17], [-6.89, 7.484, 9.17], [-3.288, 2.166, 9.217], [-8.543, 9.89, 9.217], [-5.745, 3.548, 9.325], [-11.0, 11.272, 9.325], [-5.464, 5.787, 9.659], [-10.72, 13.51, 9.659], [0.08, 1.859, 9.786], [-5.176, 9.582, 9.786], [-3.614, 7.111, 9.885], [-11.321, 7.111, 9.885], [-1.919, 5.578, 10.058], [-7.174, 13.301, 10.058], [-2.981, 9.293, 10.392], [-10.697, 9.286, 10.384], [-1.279, 7.747, 10.621], [-8.982, 7.747, 10.616], [0.289, 5.233, 10.719], [-7.403, 5.246, 10.74], [-1.874, 1.364, 10.781], [-7.131, 9.105, 10.769], [-1.656, 3.585, 11.159], [-6.894, 11.325, 11.146], [-4.008, 4.982, 11.26], [-9.281, 12.676, 11.278], [1.908, 7.28, 11.389], [-5.774, 7.298, 11.368], [-1.27, 9.952, 11.863], [-8.983, 9.943, 11.843], [-3.564, 10.914, 12.039], [-11.299, 10.861, 12.008], [-1.632, 5.878, 12.338], [-9.35, 5.892, 12.293], [-3.401, 8.158, 12.34], [-11.114, 8.132, 12.337], [-0.532, 1.828, 12.653], [-5.766, 9.602, 12.605], [-0.231, 4.106, 12.883], [-5.481, 11.903, 12.867], [0.076, 7.932, 13.133], [-7.604, 7.951, 13.09], [1.67, 5.371, 13.256], [-6.002, 5.414, 13.292], [-4.207, 3.974, 13.249], [-9.523, 11.604, 13.286], [2.221, 7.505, 13.61], [-5.425, 7.596, 13.537], [-3.68, 6.092, 13.913], [-8.956, 13.771, 13.899], [-2.172, 3.68, 13.895], [-7.431, 11.434, 13.84], [-1.892, 7.529, 13.981], [-9.612, 7.48, 13.872], [-1.83, 9.83, 14.469], [-9.492, 9.706, 14.444], [-4.614, 10.972, 14.668], [-12.192, 11.051, 14.662], [-0.571, 5.638, 14.591], [-8.256, 5.736, 14.551], [-3.86, 8.523, 14.7], [-11.577, 8.498, 14.726], [-1.879, 10.025, 16.463], [-0.699, 13.841, 16.707], [-3.561, 14.624, 16.703], [-4.762, 10.815, 16.472], [-6.359, 15.47, 16.809], [-7.598, 11.569, 16.6], [-9.276, 16.188, 16.572], [-7.962, 20.146, 16.655], [-12.076, 16.936, 16.595], [-10.832, 20.924, 16.453], [-2.674, 12.342, 16.761], [-1.532, 16.127, 16.675], [-4.342, 16.928, 16.723], [-5.654, 13.16, 16.644], [-7.106, 17.827, 16.604], [-8.36, 13.914, 16.753], [-10.023, 18.557, 16.637], [-11.266, 14.68, 16.73], [-12.86, 19.279, 16.715], [-14.14, 15.434, 16.799], [-1.304, 11.95, 18.622], [-2.564, 8.109, 18.629], [-2.924, 16.609, 18.599], [-4.169, 12.716, 18.584], [-5.759, 17.389, 18.604], [-6.996, 13.498, 18.627], [-8.591, 18.154, 18.556], [-9.835, 14.285, 18.612], [-11.436, 18.918, 18.584], [-12.655, 15.056, 18.626], [-3.359, 10.405, 18.571], [-2.119, 14.294, 18.664], [-4.955, 15.038, 18.682], [-6.164, 11.201, 18.594], [-7.826, 15.848, 18.642], [-9.024, 11.949, 18.635], [-10.61, 16.632, 18.622], [-9.427, 20.453, 18.616], [-13.477, 17.368, 18.625], [-12.221, 21.224, 18.642], [-1.927, 10.034, 20.573], [-0.701, 13.896, 20.573], [-3.539, 14.668, 20.573], [-4.764, 10.807, 20.573], [-6.376, 15.441, 20.573], [-7.602, 11.579, 20.573], [-9.214, 16.213, 20.573], [-7.988, 20.074, 20.573], [-12.052, 16.985, 20.573], [-10.826, 20.847, 20.573], [-2.733, 12.351, 20.573], [-1.507, 16.213, 20.573], [-4.345, 16.985, 20.573], [-5.57, 13.124, 20.573], [-7.182, 17.758, 20.573], [-8.408, 13.896, 20.573], [-10.02, 18.53, 20.573], [-11.246, 14.668, 20.573], [-12.858, 19.302, 20.573], [-14.084, 15.441, 20.573], [-1.314, 11.965, 22.566], [-2.54, 8.104, 22.566], [-2.926, 16.599, 22.566], [-4.152, 12.738, 22.566], [-5.763, 17.371, 22.566], [-6.989, 13.51, 22.566], [-8.601, 18.144, 22.566], [-9.827, 14.282, 22.566], [-11.439, 18.916, 22.566], [-12.665, 15.054, 22.566], [-3.346, 10.42, 22.566], [-2.12, 14.282, 22.566], [-4.958, 15.054, 22.566], [-6.183, 11.193, 22.566], [-7.795, 15.827, 22.566], [-9.021, 11.965, 22.566], [-10.633, 16.599, 22.566], [-9.407, 20.461, 22.566], [-13.471, 17.371, 22.566], [-12.245, 21.233, 22.566]]}, "structure_relaxed_by_DFT": {"cell_angstrom": [[2.452, 7.723, 0.0], [-12.963, 7.723, 0.0], [0.0, 0.0, 28.066]], "elements": ["F", "F", "F", "F", "F", "F", "F", "F", "Y", "Y", "F", "F", "F", "F", "Y", "Y", "Y", "Y", "F", "F", "F", "F", "Y", "Y", "F", "F", "F", "F", "F", "F", "F", "F", "F", "F", "F", "F", "F", "F", "F", "F", "Y", "Y", "F", "F", "F", "F", "Y", "Y", "Y", "Y", "F", "F", "F", "F", "Y", "Y", "F", "F", "F", "F", "F", "F", "F", "F", "F", "F", "F", "F", "F", "F", "F", "F", "Y", "Y", "F", "F", "F", "F", "Y", "Y", "Y", "Y", "F", "F", "F", "F", "Y", "Y", "F", "F", "F", "F", "F", "F", "F", "F", "Al", "Al", "Al", "Al", "Al", "Al", "Al", "Al", "Al", "Al", "Co", "Co", "Co", "Co", "Co", "Co", "Co", "Co", "Co", "Co", "Al", "Al", "Al", "Al", "Al", "Al", "Al", "Al", "Al", "Al", "Co", "Co", "Co", "Co", "Co", "Co", "Co", "Co", "Co", "Co", "Al", "Al", "Al", "Al", "Al", "Al", "Al", "Al", "Al", "Al", "Co", "Co", "Co", "Co", "Co", "Co", "Co", "Co", "Co", "Co", "Al", "Al", "Al", "Al", "Al", "Al", "Al", "Al", "Al", "Al", "Co", "Co", "Co", "Co", "Co", "Co", "Co", "Co", "Co", "Co"], "positions_angstrom": [[-0.987, 6.795, 5.5], [-8.694, 6.795, 5.5], [-4.202, 9.052, 5.818], [-11.909, 9.052, 5.818], [-0.97, 3.662, 6.091], [-6.226, 11.386, 6.091], [-3.184, 5.338, 6.112], [-8.44, 13.062, 6.112], [-2.946, 7.451, 6.529], [-10.653, 7.451, 6.529], [-5.092, 3.462, 6.693], [-10.348, 11.185, 6.693], [-1.115, 8.984, 6.56], [-8.822, 8.984, 6.56], [0.453, 7.324, 7.004], [-7.254, 7.324, 7.004], [-2.931, 3.373, 7.166], [-8.186, 11.096, 7.166], [-1.232, 1.601, 7.388], [-6.487, 9.324, 7.388], [-5.026, 6.955, 7.369], [-10.282, 14.678, 7.369], [0.62, 2.959, 7.475], [-4.636, 10.682, 7.475], [0.86, 5.274, 7.773], [-6.847, 5.274, 7.773], [-1.487, 6.739, 8.098], [-9.194, 6.739, 8.098], [-3.244, 8.944, 8.188], [-10.951, 8.944, 8.188], [-1.248, 3.982, 8.595], [-6.503, 11.705, 8.595], [-3.598, 4.926, 8.676], [-8.853, 12.649, 8.676], [0.817, 7.484, 9.17], [-6.89, 7.484, 9.17], [-3.288, 2.166, 9.217], [-8.543, 9.89, 9.217], [-5.745, 3.548, 9.325], [-11.0, 11.272, 9.325], [-5.464, 5.787, 9.659], [-10.72, 13.51, 9.659], [0.08, 1.859, 9.786], [-5.176, 9.582, 9.786], [-3.614, 7.111, 9.885], [-11.321, 7.111, 9.885], [-1.919, 5.578, 10.058], [-7.174, 13.301, 10.058], [-2.976, 9.296, 10.402], [-10.698, 9.284, 10.392], [-1.285, 7.747, 10.579], [-8.988, 7.745, 10.574], [0.284, 5.242, 10.658], [-7.412, 5.255, 10.688], [-1.881, 1.342, 10.82], [-7.144, 9.09, 10.794], [-1.636, 3.567, 11.111], [-6.884, 11.312, 11.097], [-4.031, 4.958, 11.243], [-9.299, 12.65, 11.241], [1.932, 7.282, 11.371], [-5.758, 7.302, 11.335], [-1.286, 9.96, 11.833], [-9.001, 9.951, 11.811], [-3.6, 10.902, 12.009], [-11.332, 10.854, 11.96], [-1.614, 5.876, 12.289], [-9.352, 5.887, 12.244], [-3.389, 8.179, 12.314], [-11.093, 8.162, 12.316], [-0.546, 1.806, 12.656], [-5.783, 9.588, 12.59], [-0.255, 4.09, 12.862], [-5.512, 11.888, 12.848], [0.054, 7.908, 13.022], [-7.625, 7.932, 12.983], [1.627, 5.379, 13.16], [-6.053, 5.426, 13.206], [-4.283, 3.953, 13.288], [-9.596, 11.582, 13.286], [2.191, 7.479, 13.634], [-5.433, 7.578, 13.514], [-3.698, 6.092, 13.794], [-8.99, 13.762, 13.791], [-2.216, 3.67, 13.77], [-7.491, 11.424, 13.707], [-1.89, 7.508, 13.96], [-9.619, 7.457, 13.845], [-1.824, 9.773, 14.42], [-9.502, 9.691, 14.406], [-4.59, 10.969, 14.625], [-12.127, 11.032, 14.579], [-0.592, 5.606, 14.555], [-8.3, 5.704, 14.496], [-3.873, 8.479, 14.685], [-11.583, 8.463, 14.722], [-1.877, 10.048, 16.473], [-0.691, 13.872, 16.719], [-3.558, 14.652, 16.693], [-4.723, 10.85, 16.456], [-6.343, 15.496, 16.796], [-7.596, 11.589, 16.627], [-9.277, 16.209, 16.573], [-7.974, 20.189, 16.651], [-12.076, 16.969, 16.592], [-10.821, 20.939, 16.442], [-2.649, 12.366, 16.753], [-1.52, 16.167, 16.662], [-4.332, 16.978, 16.743], [-5.641, 13.174, 16.635], [-7.121, 17.852, 16.607], [-8.36, 13.939, 16.763], [-10.003, 18.587, 16.613], [-11.284, 14.713, 16.724], [-12.878, 19.304, 16.714], [-14.106, 15.446, 16.785], [-1.296, 11.975, 18.623], [-2.552, 8.136, 18.609], [-2.906, 16.63, 18.591], [-4.164, 12.741, 18.568], [-5.763, 17.408, 18.602], [-6.98, 13.52, 18.62], [-8.597, 18.176, 18.543], [-9.838, 14.313, 18.604], [-11.424, 18.943, 18.562], [-12.653, 15.077, 18.627], [-3.346, 10.434, 18.566], [-2.117, 14.32, 18.656], [-4.95, 15.06, 18.668], [-6.158, 11.216, 18.586], [-7.822, 15.868, 18.626], [-9.026, 11.976, 18.623], [-10.619, 16.649, 18.613], [-9.423, 20.479, 18.611], [-13.467, 17.397, 18.614], [-12.215, 21.244, 18.635], [-1.923, 10.055, 20.559], [-0.698, 13.917, 20.559], [-3.535, 14.689, 20.559], [-4.761, 10.828, 20.559], [-6.373, 15.462, 20.559], [-7.599, 11.6, 20.559], [-9.211, 16.234, 20.559], [-7.985, 20.096, 20.559], [-12.048, 17.006, 20.559], [-10.823, 20.868, 20.559], [-2.729, 12.372, 20.559], [-1.504, 16.234, 20.559], [-4.341, 17.006, 20.559], [-5.567, 13.145, 20.559], [-7.179, 17.779, 20.559], [-8.405, 13.917, 20.559], [-10.017, 18.551, 20.559], [-11.242, 14.689, 20.559], [-12.854, 19.323, 20.559], [-14.08, 15.462, 20.559], [-1.31, 11.986, 22.551], [-2.536, 8.124, 22.551], [-2.922, 16.62, 22.551], [-4.148, 12.758, 22.551], [-5.76, 17.392, 22.551], [-6.986, 13.531, 22.551], [-8.598, 18.165, 22.551], [-9.824, 14.303, 22.551], [-11.436, 18.937, 22.551], [-12.661, 15.075, 22.551], [-3.342, 10.442, 22.551], [-2.116, 14.303, 22.551], [-4.954, 15.075, 22.551], [-6.18, 11.214, 22.551], [-7.792, 15.848, 22.551], [-9.018, 11.986, 22.551], [-10.63, 16.62, 22.551], [-9.404, 20.482, 22.551], [-13.467, 17.392, 22.551], [-12.241, 21.254, 22.551]]}, "run_times": ["search of a film's placings with PET-MAD (176 atoms): 226 s on 16 vCPUs (AMD EPYC).", "r²SCAN+rVV10 relaxation of a slab, 5 runs (80 to 176 atoms): 56 to 571 s each on 16 vCPUs (AMD EPYC, Intel Xeon).", "r²SCAN+rVV10 levels of a slab (176 atoms): 99 s on 16 vCPUs (AMD EPYC)."]}